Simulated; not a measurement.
{"formula": "HgCrSeO6", "space_group": "C2", "property": "refractive index and optical absorption", "method": {"name": "r²SCAN by independent particles, moved to HSE06's gap, without excitons, local fields, phonons or spin–orbit coupling", "program": "dft", "known_error": "We have no test on magnets, and in our tests on 54 other crystals with direct gaps over 1.2 eV, it missed the refractive index measured below the gap by 3% on average."}, "notes": ["The onsets share the error of HSE06's gap. In our tests on 44 magnetic insulators of 3d metals, HSE06 missed the measured gap, mostly an edge of absorption, by 0.7 eV on average, and was usually too wide.", "The remaining notes are on the crystal's structure and ground state.", "r²SCAN can choose the wrong magnetic order, or give one to a crystal that really has none."], "caution": "Some of these results are doubtful; see the notes after them.", "values": {"refractive_index_at_long_wavelengths": 2.31, "electronic_permittivity": 5.36, "refractive_index_at_589_nm": 2.52, "refractive_index_at_589_nm_by_polarisation": {"at 20° from c": 2.31, "along b": 2.57, "at 24° from a": 2.66}, "birefringence_at_long_wavelengths": 0.246, "birefringence_at_589_nm": 0.354, "abbe_number": null, "onset_of_direct_absorption_at_1_per_μm_eV": 2.39, "onset_above_band_gap_eV": 0.0, "onset_of_direct_absorption_at_10_per_μm_eV": 2.49, "direct_absorption_at_589_nm_per_μm": 0, "efficiency_of_an_ideal_solar_cell_0.5_μm_thick_by_direct_absorption_percent": 14.2}, "structure": {"cell": {"a": 4.994, "b": 8.476, "c": 4.955, "beta": 93.35}, "sites": [["Hg", "2a", 0, 0, 0], ["Cr", "2b", 0, 0.6733, 0.5], ["Se", "2b", 0, 0.3282, 0.5], ["O", "4c", 0.1294, 0.489, 0.7044], ["O", "4c", 0.1857, 0.189, 0.7075], ["O", "4c", 0.208, 0.8063, 0.7094]], "relaxed_in": "r²SCAN", "starting_structure": "a calculated one from the Alexandria database"}, "ground_state": {"method": "r²SCAN", "program": "dft", "energy_above_hull_meV_per_atom": 87, "magnetic_order": "antiferromagnetic"}, "notes_on_the_results": {"notes": ["Every transition is moved up by 1.55 eV, which makes the least direct gap 2.39 eV, as in HSE06. That is also its band gap.", "The transition across r²SCAN's least direct gap is weak: its Kane energy 2|p|²/m is 0.02 eV, as a mean over polarisations. No transition at that point up to 3.0 eV higher has a mean Kane energy of 1 eV.", "The polarisations' onsets lie close together: their spread, from where one reaches 1 per μm to where all do, is 0.03 eV.", "Up to 9 eV, the mean ε₂, smoothed by 0.1 eV, has peaks of 2.5 at 2.6 eV and 5.3 at 5.8 eV.", "The mean index rises by 0.3170 from 656 to 486 nm, for an Abbe number of 4.8, which doesn't count, since the crystal absorbs at or near those wavelengths.", "Sunlight (AM1.5G) offers 7.7 mA/cm² above the band gap of 2.39 eV, of which a film 500 nm thick on a mirror, with no reflection at its front, absorbs 7.4. With only the radiative loss of a perfect absorber with that gap, a film's efficiency would be 14.2%. That is as uncertain as the absorption near the edge.", "The shift exceeds the gap that it corrects, so the strength of the absorption near the edge is uncertain. Where that absorption is strong, the index is uncertain too, even at long wavelengths. In a magnet one shift for all transitions is crude, and those within an ion's own shell, which colour many such crystals, are missing. If p, d or f levels of Hg form a band edge, spin–orbit coupling mixes them, which can brighten a weak or forbidden transition, though not one that parity forbids.", "The remaining notes are on the crystal's structure and ground state.", "Without a U, the gap in r²SCAN of a compound with moments on an open d shell can be several times too narrow."]}, "run_times": {"this_property": ["HSE06 single point with band energies (36 atoms, 18 k-points, bands at 4 k-points, spin-polarised): 2.0 min on 16 vCPUs (AMD EPYC).", "r²SCAN single point with independent-particle optics (36 atoms, 128 k-points, 288 bands, k·p interpolation between the k-points, spin-polarised): 6.6 min on 16 vCPUs (Intel Xeon).", "r²SCAN single point with independent-particle optics (36 atoms, 128 k-points, 1 k-point for the optics, 65 empty bands, spin-polarised): 4.8 min on 16 vCPUs (Intel Xeon).", "Together these used 3.6 vCPU-hours."]}}